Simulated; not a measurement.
{"formula": "Ce3NiPt2InSn2", "space_group": "Amm2", "property": "plasma frequency and Fermi velocity", "method": {"name": "r²SCAN", "program": "The DFT code and BoltzTraP2 26.3.1", "known_error": "In our tests on 28 metals, its plasma frequencies missed the measured ones by 13% in the median and were mostly too high, most of all in the magnets Fe and FeSn, at 1.7 and 2.6 times the measured."}, "notes": ["BoltzTraP2 interpolated the bands from 1664 irreducible k-points. The sums over the Fermi surface are at 300 K, without spin–orbit coupling. The plasma frequency is Drude's, unscreened. All electrons are taken to have one mean free path λ, which isn't calculated. Correlations that make electrons heavier are left out.", "These are the figures of the magnetic order that is given, and can change much with that order.", "Where Ce's 4f states lie at the Fermi level, their correlation can make the real velocity and plasma frequency far lower.", "The remaining notes are on the crystal's structure and ground state.", "r²SCAN leaves the 4f electron of trivalent Ce at the Fermi level, which can make an insulator a metal. A partly filled 4f shell has several states in r²SCAN, and a calculation can end in one that is up to 0.1 eV per atom above the lowest.", "r²SCAN can give a metal moments that are too large, or that the real one lacks, and can choose the wrong order."], "caution": "The crystal's structure or ground state is in some doubt; see the notes after the results.", "structure": {"cell": {"a": 4.068, "b": 13.139, "c": 7.582}, "sites": [["Ce", "2a", 0, 0, 0], ["Ce", "4d", 0, 0.2074, 0.3769], ["Ni", "2a", 0, 0, 0.5955], ["Pt", "4e", 0.5, 0.1658, 0.0852], ["In", "2b", 0.5, 0, 0.345], ["Sn", "4e", 0.5, 0.1196, 0.703]], "relaxed_in": "r²SCAN", "starting_structure": "a calculated one from the Open Quantum Materials Database"}, "values": {"plasma_frequency_eV": 1.57, "rms_fermi_velocity_1e5_m_per_s": 1.64, "resistivity_times_mean_free_path_1e-16_ohm_m2": 41.8, "lowest_plasma_frequency_eV": 0.99, "highest_plasma_frequency_eV": 2.23, "resistivity_times_mean_free_path_along_best_axis_1e-16_ohm_m2": 23.3, "resistivity_times_mean_free_path_along_worst_axis_1e-16_ohm_m2": 83.8}, "ground_state": {"method": "r²SCAN", "program": "dft", "energy_above_hull_meV_per_atom": 0, "magnetic_order": "antiferromagnetic", "kind_of_order_is_decided_in_this_method": false}, "notes_on_the_results": {"notes": ["The plasma frequency is 2.23 eV along a, 1.22 along c and 0.99 along b, with a root mean square of 1.57. On their own k-mesh, these sums have 0.80 states per eV and atom at the Fermi level.", "The resistivity times λ is 23.3 × 10⁻¹⁶ Ω m² along a, 59.0 along c and 83.8 along b, with a harmonic mean of 41.8.", "The remaining notes are on the crystal's structure and ground state.", "The magnetic order is undecided, since the lowest states are too close to rank with confidence.", "Spin–orbit coupling takes the ground state's density of states at the Fermi level from 0.81 to 1.19 per eV per atom. So large a change may come from a sharp peak, and is then unreliable."]}, "run_times": {"this_property": ["r²SCAN single point with band energies, 14 runs (18 atoms, 240 k-points, spin-polarised): from 2.5 min (bands at 39 k-points) to 11 min (bands at 320 k-points) on 16 vCPUs, summing to 91 min.", "BoltzTraP2, band interpolation and Boltzmann transport, 5 runs (18 atoms): from 4 s (20 bands, 39 irreducible k-points) to 22 s (22 bands, 1,664 irreducible k-points) on 4 vCPUs (AMD EPYC), summing to 45 s.", "Together these used 24 vCPU-hours."]}}